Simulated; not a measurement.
{"formula": "KVMoF6", "space_group": "P312", "property": "Bader charges", "method": {"name": "r²SCAN+U (U = 1 eV on V and 2.7 eV on Mo), with Bader's analysis of the density", "program": "our DFT code", "known_error": "In our tests on over 100 crystals, our DFT code's and VASP's mean charges of an element differed by 0.01 e in the median, and by about 0.3 e at most, in perchlorates, where our DFT code's match a calculation with all the electrons."}, "notes": ["A Bader charge is not an oxidation state: in a salt it's usually smaller, and in an alloy it also counts how the atoms share the space.", "Our own script averages the atoms' charges, and gives any maximum of the density on a bond between two like atoms of a non-metal or metalloid to those atoms.", "The remaining notes are on the crystal's structure and ground state.", "The gap in r²SCAN+U may be too narrow, but a U on Mo or W can also open a gap in a crystal that is really a metal.", "r²SCAN+U can choose the wrong magnetic order, or give one to a crystal that really has none."], "caution": "The crystal's structure or ground state is in some doubt; see the notes after the results.", "structure": {"cell": {"a": 5.499, "c": 5.717}, "sites": [["K", "1a", 0, 0, 0], ["V", "1d", "1/3", "2/3", 0.5], ["Mo", "1f", "2/3", "1/3", 0.5], ["F", "6l", 0.3608, 0.0027, 0.3064]], "relaxed_in": "r²SCAN+U (U = 1 eV on V and 2.7 eV on Mo)", "starting_structure": "a calculated one from the Alexandria database"}, "values": {"mean_charges_e": {"K": 0.92, "V": 1.62, "Mo": 2.15, "F": -0.78}, "mean_basin_volumes_Å3": {"K": 20.3, "V": 10.6, "Mo": 13.1, "F": 16.1}}, "ground_state": {"method": "r²SCAN+U", "program": "our DFT code", "energy_above_hull_meV_per_atom": 45, "magnetic_order": "ferrimagnetic"}, "notes_on_the_results": {"notes": ["The basins leave out 6% of the cell, where the density is under 0.001 electrons per bohr³.", "The remaining notes are on the crystal's structure and ground state.", "The lowest calculated mixture of competing phases rests on the fitted energy of Mo, with which that metal's compounds are usually off by 0.1 eV for each of its atoms, and seldom by over 0.3. Alloys and other metal-rich compounds of Mo are left out in r²SCAN+U, and one of them might lower the mixture."]}, "run_times": {"this_property": ["Our DFT code, r²SCAN+U single point with Bader charges (9 atoms, 392 k-points, spin-polarised): 65 s on 4 vCPUs (Intel Xeon)."]}}